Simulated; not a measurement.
{"formula": "ZrMn3B2", "space_group": "P6/mmm", "property": "optical response and colour of a metal", "method": {"name": "r²SCAN", "program": "dft", "known_error": "In our tests on 21 metals, its reflectance near 633 nm missed the measured one by 4 percentage points in the median, but by 19 to 28 in copper, TiN and AuAl₂, and in an earlier test by 38 in VN."}, "notes": ["The spectrum is that of independent particles, without local fields or spin–orbit coupling. The free electrons' damping isn't calculated, but taken as 0.1 eV. The transitions between bands are smeared by 0.1 eV, and their lifetimes, which would smooth peaks and dips, are left out.", "A reflectance is a flat surface's at normal incidence, and the colour is that of its mirror reflection in daylight. They and ε are means over polarisations. The film is free-standing and has that mean ε, and the sunlight is AM1.5G. The sphere is far smaller than the wavelength, and a value for a range is a mean over photon energy.", "These are the figures of the magnetic order that is given, and can change much with that order. The plasma energy and colour can be far off if the moments are false.", "The lowest plasmon is taken as the first energy at which ε₁ rises through zero with an ε₂ under 2, or under 5 if that zero is sharp. The strongest peak of energy loss can lie far higher. Over 8 eV ε₁ often grazes zero, so the plasmon can be many eV wide, and another zero could have counted. Its energy hasn't been tested against measurement.", "The remaining notes are on the crystal's structure and ground state.", "r²SCAN can give a metal moments that are too large, or that the real one lacks, and can choose the wrong order."], "caution": "The crystal's structure or ground state is in some doubt; see the notes after the results.", "values": {"unscreened_plasma_energy_of_free_electrons_eV": 3.95, "least_unscreened_plasma_energy_over_polarisations_eV": 2.99, "polarisation_of_plasmon_and_onset": "along c", "lowest_plasmon_eV": 20.36, "interband_onset_eV": null, "reflectance_percent": {"450 nm": 47, "550 nm": 50, "633 nm": 51, "650 nm": 52}, "permittivity_at_633_nm": {"ε1": 3.3, "ε2": 21}, "interband_ε2": {"0.5 eV": 51, "0.75 eV": 45, "1 eV": 30, "1.25 eV": 20, "1.5 eV": 21, "2 eV": 20, "3 eV": 15, "5 eV": 11}, "colour_CIELAB": {"L*": 76, "a*": 0, "b*": 2, "C*": 2}, "sunlight_absorbed_by_an_opaque_piece_percent": 44, "daylight_through_a_10_nm_film_percent": 23, "width_of_hyperbolic_range_eV": 0.0, "absorption_of_a_small_sphere_in_water_um2_per_um3": {"400 to 700 nm": 14, "700 to 1350 nm": 5.2}, "mean_interband_ε2_from_800_to_2500_nm": 32}, "structure": {"cell": {"a": 5.027, "c": 3.117}, "sites": [["Zr", "1a", 0, 0, 0], ["Mn", "3g", 0.5, 0, 0.5], ["B", "2c", "1/3", "2/3", 0]], "relaxed_in": "r²SCAN", "starting_structure": "a calculated one from the Alexandria database"}, "ground_state": {"method": "r²SCAN", "program": "dft", "energy_above_hull_meV_per_atom": 152, "magnetic_order": "ferromagnetic"}, "notes_on_the_results": {"notes": ["The free electrons' plasma energy is 3.95 eV (3.0 across c and 5.4 along c). The plasmon is given for light polarised along c, where the crystal conducts best. That polarisation's ε₁ first rises through zero at 2.01 eV, but with an ε₂ of 9.2 that is too damped to count as a plasmon. The lowest zero that is sharp, or has little loss, is the plasmon at 20.36 eV.", "For light polarised along c, the ε₂ of the transitions between bands is already over 1 at 0.3 eV, the lowest energy that is looked at, so no onset is given. A clear window, in which it stays under 1 just above the plasmon, is looked for only where the plasmon lies under 5 eV.", "At 633 nm, by axis, ε is 5.4 + 26i across c and −0.84 + 9.5i along c. Depending on the polarisation, it reflects 55% across c and 43% along c, a contrast of 12 points.", "The absorption of a small sphere of it in water has no strong, clear peak between 0.5 and 5 eV, but rises to 48 μm² per μm³ by 5 eV. The sphere's plasmon needs ε₁ near −3.5 and a small ε₂.", "From 3.40 eV to 5.06 eV, ε₁ is negative for one polarisation and positive for another, and that is the widest of several such stretches. But to count as hyperbolic it has to be larger in size than ε₂ in both, and no such range is 0.05 eV wide. Within that stretch it comes nearest at 3.80 eV, where ε is −2.0 + 12i across c and 4.7 + 14i along c.", "The remaining notes are on the crystal's structure and ground state.", "Another structure of this formula, one built by analogy in space group R-3m, lies 6 meV per atom below the crystal."]}, "run_times": {"this_property": ["r²SCAN single point with independent-particle optics (6 atoms, 1,600 k-points, 80 bands, k·p interpolation between the k-points, spin-polarised): 1.8 min on 4 vCPUs (Intel Xeon)."]}}